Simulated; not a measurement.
{"formula": "TiNbGaAl", "space_group": "Pmmm", "property": "plasma frequency and Fermi velocity", "method": {"name": "r²SCAN", "program": "The DFT code and BoltzTraP2 26.3.1", "known_error": "In our tests on 28 metals, its plasma frequencies missed the measured ones by 13% in the median and were mostly too high, most of all in the magnets Fe and FeSn, at 1.7 and 2.6 times the measured."}, "notes": ["BoltzTraP2 interpolated the bands from 510 irreducible k-points. The sums over the Fermi surface are at 300 K, without spin–orbit coupling. The plasma frequency is Drude's, unscreened. All electrons are taken to have one mean free path λ, which isn't calculated. Correlations that make electrons heavier are left out."], "values": {"plasma_frequency_eV": 5.25, "rms_fermi_velocity_1e5_m_per_s": 5.62, "resistivity_times_mean_free_path_1e-16_ohm_m2": 10.7, "lowest_plasma_frequency_eV": 5.05, "highest_plasma_frequency_eV": 5.46, "resistivity_times_mean_free_path_along_best_axis_1e-16_ohm_m2": 9.61, "resistivity_times_mean_free_path_along_worst_axis_1e-16_ohm_m2": 11.7}, "structure": {"cell": {"a": 3.9, "b": 4.014, "c": 4.089}, "sites": [["Ti", "1a", 0, 0, 0], ["Nb", "1f", 0.5, 0.5, 0], ["Ga", "1d", 0.5, 0, 0.5], ["Al", "1g", 0, 0.5, 0.5]], "relaxed_in": "r²SCAN", "starting_structure": "a calculated one from the Alexandria database"}, "ground_state": {"method": "r²SCAN", "program": "dft", "energy_above_hull_meV_per_atom": 44, "magnetic_order": "none"}, "notes_on_the_results": {"notes": ["The plasma frequency is 5.46 eV along c, 5.22 along b and 5.05 along a, with a root mean square of 5.25. On their own k-mesh, these sums have 0.53 states per eV and atom at the Fermi level.", "The resistivity times λ is 9.61 × 10⁻¹⁶ Ω m² along c, 11.2 along b and 11.7 along a, with a harmonic mean of 10.7."]}, "run_times": {"this_property": ["r²SCAN single point with band energies, 3 runs (4 atoms, 686 k-points): from 9 s (bands at 200 k-points) to 13 s (bands at 320 k-points) on 4 vCPUs (AMD EPYC), summing to 31 s.", "BoltzTraP2, band interpolation and Boltzmann transport, 2 runs (4 atoms, 4 bands): 7 s (200 irreducible k-points) and 9 s (510 irreducible k-points) on 4 vCPUs (Intel Xeon).", "Together these used 3.1 vCPU-minutes."]}}